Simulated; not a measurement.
{"material": "amorphous Hf₆₀La₂₂Sc₁₈ oxide", "family": "amorphous high-κ oxides", "design": {"base": "Hf", "second": "La", "second_percent": 22, "third": "Sc", "third_percent": 18, "fourth": null, "fourth_percent": 0, "nitrogen": 0}, "nominal_atomic_percent": {"Hf": 21.43, "La": 7.86, "O": 64.29, "Sc": 6.43}, "method": "One cell of this glass, which learned potentials quenched from the melt and DFT then relaxed. One cell's values scatter about the glass's. Springs kept the hot anions from pairing. So fast a quench leaves more disorder than a real glass has, and the composition may really crystallise or unmix. VASP then calculated the cells in r²SCAN+rVV10 at one k-point, without spin. A cell counts as relaxed if no force is over 0.15 eV/Å. A learned potential proposes how the ions follow a strain or a field, and directions in which it slides are pinned. That can leave one cell's modulus a fifth too high. The moduli are Voigt's averages, an upper bound. Neighbours are counted within 1.32 times the cation's usual distance to its three nearest anions, and their means are over the cations. The mean bond length averages each kind of bond's median. The formation energy is from the elements' crystals and molecules, whose runs had their own cutoff and k-meshes, with no correction. The electrons' responses are plain r²SCAN's. The spectrum is of independent electrons on a finer mesh, with the empty bands raised by HSE06's shift. Tauc's line is fitted where α is 30,000 to 200,000 per cm, and no gap is given where it ends well below the cells' lowest transitions. The index is at 633 nm, from ε∞ in a finite field, with that spectrum's dispersion.", "check_against_measurements": {"summary": "Against measurements on dense films and bulk glasses of oxides and oxynitrides, this method's mean error, and its root-mean-square error in a change, were: density 1% low and 5% (45 cases); Young's modulus 18% low and 21% (29 cases); index 1% high and 3% (34 cases); dielectric constant κ 3% low and 37% (76 cases); Tauc gap 13% low and 23% (31 cases, and 1 with no value). Over amorphous materials of all sorts, they were 1% high and 2% for 50 bond lengths, and 1% high and 13% for 53 coordination numbers. No formation energy or thermal conductivity was compared.", "properties": {"density": {"bar": "met", "least_change_taken_as_resolved": "12%"}, "Young's modulus": {"bar": "missed, with an error in a change of 21% (23% among films), against a bar of 11% and 64% for predicting no change", "least_change_taken_as_resolved": "26%"}, "refractive index": {"bar": "missed, with an error in a change of 4.1% among films, against a bar of 3.5% and 19% for predicting no change", "least_change_taken_as_resolved": "7%"}, "dielectric constant κ": {"bar": "missed, with an error in a change of 37% (45% among films), against a bar of 15% and 90% for predicting no change", "least_change_taken_as_resolved": "57%"}, "Tauc gap": {"bar": "missed, with an error in a change of 23%, against a bar of 9% and 39% for predicting no change", "least_change_taken_as_resolved": "26%"}, "mean bond length": {"bar": "missed, with an error in a change of 2.7% among films, against a bar of 2% and 22% for predicting no change", "least_change_taken_as_resolved": "4%"}, "mean coordination number": {"bar": "missed, with an error in a change of 13% (15% among films), against a bar of 10% and 69% for predicting no change", "least_change_taken_as_resolved": "17%"}}}, "atoms_in_the_cell": {"Hf": 21, "La": 8, "O": 63, "Sc": 6}, "density_g_per_cm3": 7.928, "youngs_modulus_gpa": 103.227, "mean_coordination": 6.371, "mean_bond_length_angstrom": 2.212, "formation_energy_ev_per_atom": -3.785, "static_dielectric_constant": 23.454, "refractive_index": 2.086, "tauc_gap_ev": 5.63, "bulk_modulus_gpa": 106.521, "shear_modulus_gpa": 38.561, "electronic_dielectric_constant": 4.229, "hse06_gap_between_levels_at_gamma_ev": 5.474, "failures": [], "structure_from_the_learned_potential": {"cubic_cell_side_angstrom": 10.894, "positions_angstrom": {"Hf": [[10.497, 4.247, 4.381], [9.615, 9.637, 3.323], [5.249, 4.284, 8.548], [5.552, 1.25, 9.951], [4.443, 8.154, 1.015], [5.595, 10.585, 7.259], [7.254, 10.173, 0.982], [0.537, 1.219, 3.798], [7.352, 7.567, 9.582], [10.475, 7.546, 9.211], [9.272, 5.352, 7.129], [10.35, 6.146, 1.771], [3.268, 10.107, 5.227], [6.586, 4.83, 5.652], [4.824, 4.062, 1.264], [10.729, 3.865, 9.792], [1.26, 8.896, 1.475], [3.903, 0.647, 1.848], [1.026, 8.315, 6.32], [1.978, 4.864, 7.124], [2.278, 6.097, 10.48]], "La": [[3.118, 6.213, 3.908], [8.285, 1.974, 6.7], [7.019, 6.622, 2.625], [7.648, 2.376, 2.797], [4.154, 2.522, 4.604], [8.399, 8.706, 6.391], [10.16, 0.329, 10.106], [4.381, 7.409, 7.617]], "O": [[8.692, 4.18, 5.495], [8.969, 8.861, 9.436], [6.158, 5.954, 9.452], [5.945, 3.392, 10.376], [2.323, 1.718, 2.721], [6.473, 8.627, 8.126], [1.321, 3.226, 8.17], [0.606, 4.94, 0.567], [3.775, 1.745, 0.161], [4.315, 0.769, 6.255], [0.777, 8.857, 8.329], [7.063, 0.095, 2.749], [5.375, 8.427, 2.78], [6.526, 8.307, 0.342], [3.031, 4.293, 0.159], [9.987, 0.75, 7.788], [4.917, 5.274, 6.737], [5.274, 10.617, 0.598], [3.427, 4.177, 2.746], [3.374, 7.893, 9.972], [10.651, 7.909, 2.611], [1.096, 10.014, 10.741], [7.679, 6.439, 6.317], [10.215, 7.256, 7.115], [6.663, 1.065, 8.231], [8.836, 6.151, 9.047], [2.59, 7.178, 1.542], [4.481, 10.591, 8.992], [9.446, 0.687, 3.837], [0.5, 7.407, 0.111], [7.171, 10.677, 5.878], [2.316, 6.73, 6.414], [7.528, 0.825, 10.737], [3.127, 9.667, 1.606], [10.822, 2.905, 2.82], [9.213, 9.867, 1.29], [9.581, 3.646, 8.137], [5.558, 5.637, 4.138], [4.293, 2.552, 8.578], [0.765, 5.72, 8.999], [10.795, 2.433, 5.417], [0.172, 5.11, 6.136], [4.95, 6.156, 1.236], [7.93, 8.617, 3.986], [5.259, 2.267, 2.304], [6.495, 2.917, 4.82], [6.865, 4.352, 1.699], [5.052, 9.051, 5.745], [9.182, 5.293, 3.173], [10.406, 9.202, 5.26], [3.335, 5.421, 8.718], [2.796, 9.294, 7.083], [8.581, 6.377, 0.71], [0.63, 10.351, 2.774], [6.922, 3.882, 7.52], [4.413, 0.055, 3.751], [0.778, 2.354, 10.703], [2.673, 4.053, 5.497], [1.713, 0.562, 5.384], [0.95, 5.286, 3.177], [1.768, 0.703, 8.642], [9.118, 3.445, 10.864], [2.198, 8.545, 4.565]], "Sc": [[1.652, 3.59, 1.819], [6.18, 9.788, 4.123], [7.657, 4.663, 10.733], [0.78, 1.485, 7.049], [2.541, 2.283, 9.574], [2.477, 9.836, 9.122]]}}, "structure_relaxed_by_dft": {"cubic_cell_side_angstrom": 10.873, "positions_angstrom": {"Hf": [[10.478, 4.248, 4.381], [9.578, 9.621, 3.325], [5.236, 4.291, 8.515], [5.565, 1.271, 9.943], [4.434, 8.163, 1.009], [5.582, 10.562, 7.273], [7.256, 10.174, 0.984], [0.529, 1.221, 3.803], [7.341, 7.554, 9.598], [10.46, 7.52, 9.195], [9.232, 5.317, 7.124], [10.317, 6.129, 1.761], [3.255, 10.078, 5.218], [6.577, 4.81, 5.626], [4.812, 4.038, 1.248], [10.744, 3.863, 9.782], [1.246, 8.878, 1.501], [3.897, 0.648, 1.852], [1.015, 8.29, 6.304], [1.985, 4.846, 7.098], [2.299, 6.098, 10.471]], "La": [[3.125, 6.206, 3.87], [8.266, 1.95, 6.66], [6.996, 6.618, 2.591], [7.676, 2.396, 2.765], [4.156, 2.505, 4.599], [8.388, 8.684, 6.409], [10.172, 0.309, 10.046], [4.386, 7.386, 7.585]], "O": [[8.674, 4.165, 5.466], [8.946, 8.843, 9.392], [6.129, 5.967, 9.398], [5.943, 3.401, 10.333], [2.314, 1.707, 2.712], [6.44, 8.628, 8.141], [1.33, 3.222, 8.179], [0.618, 4.945, 0.565], [3.807, 1.798, 0.193], [4.296, 0.755, 6.249], [0.755, 8.851, 8.314], [7.072, 0.082, 2.758], [5.316, 8.394, 2.802], [6.515, 8.301, 0.374], [3.022, 4.274, 0.122], [9.967, 0.725, 7.747], [4.862, 5.198, 6.672], [5.268, 10.591, 0.601], [3.404, 4.163, 2.714], [3.381, 7.891, 9.935], [10.596, 7.893, 2.61], [1.109, 9.984, 10.732], [7.653, 6.426, 6.292], [10.205, 7.223, 7.101], [6.665, 1.064, 8.233], [8.814, 6.138, 9.024], [2.584, 7.168, 1.538], [4.454, 10.604, 8.991], [9.416, 0.704, 3.836], [0.496, 7.396, 0.122], [7.151, 10.64, 5.879], [2.31, 6.707, 6.376], [7.516, 0.898, 10.776], [3.113, 9.657, 1.605], [10.783, 2.9, 2.815], [9.217, 9.861, 1.272], [9.569, 3.622, 8.147], [5.552, 5.585, 4.095], [4.299, 2.546, 8.562], [0.783, 5.713, 8.98], [10.764, 2.433, 5.42], [0.164, 5.079, 6.151], [4.917, 6.139, 1.194], [7.905, 8.583, 3.98], [5.264, 2.259, 2.31], [6.509, 2.886, 4.822], [6.849, 4.346, 1.664], [5.023, 9.023, 5.747], [9.141, 5.271, 3.152], [10.377, 9.191, 5.253], [3.347, 5.415, 8.686], [2.776, 9.264, 7.071], [8.553, 6.395, 0.674], [0.619, 10.337, 2.789], [6.95, 3.923, 7.515], [4.404, 0.056, 3.747], [0.806, 2.359, 10.718], [2.601, 3.987, 5.461], [1.708, 0.555, 5.382], [0.933, 5.288, 3.168], [1.737, 0.701, 8.652], [9.136, 3.471, 0.017], [2.179, 8.523, 4.531]], "Sc": [[1.632, 3.566, 1.808], [6.167, 9.757, 4.128], [7.657, 4.641, 10.676], [0.785, 1.487, 7.034], [2.557, 2.275, 9.567], [2.472, 9.807, 9.106]]}}, "run_times": ["melt and quench on the learned potential PET-MAD-S 1.6 (with VASP's single points, to correct its pressure), 6 runs (98 atoms): 9,657 to 18,863 s each on 4 vCPUs (AMD EPYC).", "r²SCAN+rVV10 relaxation in VASP, 6 runs (98 atoms): 569 to 5,859 s each on 16 vCPUs (AMD EPYC, Intel Xeon).", "r²SCAN response to a field in VASP, 3 runs (98 atoms): 1,635 to 3,005 s each on 16 vCPUs (AMD EPYC, Intel Xeon).", "r²SCAN+rVV10 force constants in VASP, 3 runs (98 atoms): 934 to 1,241 s each on 16 vCPUs (AMD EPYC).", "r²SCAN+rVV10 elastic constants in VASP, 5 runs (98 atoms): 1,159 to 2,411 s each on 16 vCPUs (AMD EPYC, Intel Xeon).", "HSE06 levels in VASP, 3 runs (98 atoms): 340 to 656 s each on 16 vCPUs (AMD EPYC).", "r²SCAN optical spectrum in VASP, 3 runs (98 atoms): 931 to 1,167 s each on 16 vCPUs (AMD EPYC)."]}